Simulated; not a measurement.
{"formula": "ScGeTaO6", "space_group": "P4_2nm", "property": "Bader charges", "method": {"name": "r²SCAN, with Bader's analysis of the density", "program": "our DFT code", "known_error": "In our tests on over 100 crystals, our DFT code's and VASP's mean charges of an element differed by 0.01 e in the median, and by about 0.3 e at most, in perchlorates, where our DFT code's match a calculation with all the electrons."}, "notes": ["A Bader charge is not an oxidation state: in a salt it's usually smaller, and in an alloy it also counts how the atoms share the space.", "Our own script averages the atoms' charges, and gives any maximum of the density on a bond between two like atoms of a non-metal or metalloid to those atoms.", "The values leave out spin–orbit coupling.", "The remaining notes are on the crystal's structure and ground state.", "The gap in r²SCAN is typically 20 to 30% too narrow, by our tests."], "structure": {"cell": {"a": 4.649, "c": 9.135}, "sites": [["Sc", "2a", 0, 0, 0], ["Ge", "2a", 0, 0, 0.3303], ["Ta", "2a", 0, 0, 0.6673], ["O", "4c", 0.1836, 0.1836, 0.4898], ["O", "4c", 0.1962, 0.1962, 0.178], ["O", "4c", 0.208, 0.208, 0.8192]], "relaxed_in": "r²SCAN", "starting_structure": "a calculated one from the Alexandria database"}, "values": {"mean_charges_e": {"Sc": 2.15, "Ge": 2.58, "Ta": 3.05, "O": -1.3}, "mean_basin_volumes_Å3": {"Sc": 8.3, "Ge": 6.1, "Ta": 9.0, "O": 12.5}}, "ground_state": {"method": "r²SCAN", "program": "our DFT code", "energy_above_hull_meV_per_atom": 57, "magnetic_order": "none"}, "run_times": {"this_property": ["Our DFT code, r²SCAN single point with Bader charges (18 atoms, 192 k-points): 35 s on 4 vCPUs (AMD EPYC)."]}}